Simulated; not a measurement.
{"title": "A matched pair for the selective deposition of HfO₂: Hf(NMe₂)₄, with SiMe₃(NMe₂) as the inhibitor, on W(110) and on crystalline HfO₂", "precursor": "Hf(NMe₂)₄ [tetrakis(dimethylamido)hafnium]", "inhibitor": "SiMe₃(NMe₂) [(dimethylamino)trimethylsilane]", "co-reactant": "H₂O [water]", "series": ["Selective deposition: Hf(NMe₂)₄ [tetrakis(dimethylamido)hafnium], after SiMe₃(NMe₂) [(dimethylamino)trimethylsilane], on two surfaces. The first is bare W(110), and the second is each member in turn"], "method": "Plane-wave PAW DFT, on periodic slabs. Learned potentials quenched any glass and proposed the poses and paths, and r²SCAN+rVV10 refined the lowest, so it gives the structures, bond lengths and charges. The other functionals' energies are single points on those structures, with hybrids only where the slab has a gap. A lower pose or path may exist, and only a few sorts of first reaction were searched. On a layer those were up to three sorts at what is left of the surface, and one attack on the inhibitor.", "known_errors": "Such calculations failed our test of whether they predict a measured selectivity. A kinetic rule, which we fixed beforehand, turned their energies into a call of growth on one surface, on the other, or with no selectivity. It was right for 22 of 50 published cases (44%), where always saying “no selectivity” is right for 25. Of the 25 selective cases it got 6 and had 3 backwards, and it called 9 of the other 25 selective. Where all the functionals agreed it was right for 19 of 38. On 24 further cases it got 11, as does that same guess. This tests the slabs, the energies and that rule together, and says nothing of any one energy's accuracy. The simpler comparisons of rates that are given here weren't tested themselves, and neither they nor the methods' agreement should be read as a forecast of whether or where a film grows. Each surface is one small, ideal patch, which is taken to stay as it is. A rate is that of the most reactive site that was found, however scarce, so a face with few such sites can seem as reactive as one with many. Steps, grain boundaries, dirt, later reactions, the precursor's decomposition in the gas and the growth of nuclei are left out, so a ratio of first steps' rates isn't a film's selectivity. This method's transition states missed our check against measurements: r²SCAN+rVV10 put 18 of 19, mostly of small molecules on silicon and metals, lower against the gas than experiments do, and was off by 0.38 eV on average (76% of their mean size, or 3.7 decades in a rate at 250 °C), and rev-vdW-DF2 by 0.30 eV (59%). A second check judged r²SCAN+rVV10's mean errors by pass marks that we fixed beforehand. Its measurements are mostly of small molecules, and its desorptions mostly of weakly bound ones, near 200 K. The 55 free-energy barriers to desorption from metals were 22% off, mostly too high, which passes, but is no better than guessing one value for all (rev-vdW-DF2 was 30% off, mostly too low, and misses). Without Au and Ag r²SCAN+rVV10's error is 32%, which would miss. The 31 on bare oxides and graphite were 18% off, which passes (rev-vdW-DF2 was 29% off, and misses). The 20 prefactors of desorption were 1.5 decades off, mostly too high, which only just passes, but is no better than guessing one value for all. The 16 free-energy barriers to a first reaction on metals were 26% off, mostly too low, which misses (rev-vdW-DF2 was 26% off, mostly too low, and misses). The 14 free-energy barriers to a layer's decomposition on metals were 51% off, mostly too high, which misses, and is no better than guessing one value for all (rev-vdW-DF2 was 50% off, and misses). The worst was four times too high, in a perfect layer that left its fragments no free site, and 3 more layers gave no value. The 10 chances that a precursor reacts at a collision were 4.2 decades off, too high in 8, which misses, and is no better than guessing one value for all (rev-vdW-DF2 was 4.0 decades off, too high in 8, and misses). About half of those references are our estimates from the dose that saturates a face, whereas the calculation is for its best site. The 12 chances that H₂ or CH₄ reacts at a collision with a metal were 1.6 decades off, too high in 12, which passes (rev-vdW-DF2 was 1.0 decades off, too high in 10, and passes). The 43 full layers' densities were 27% off, which misses. On metals the outcome was right for 42 of 43 molecules that react on heating, and 18 of 27 that leave whole, which misses. Another 5 of its slowest cases hadn't ended. No rate was checked for a precursor of Mo, Ru or Hf, on a native oxide, or for any precursor on a layer.", "definitions": "Energies are electronic ones, in eV, with no zero-point term. A binding energy, a top and a reaction energy count from the surface and the molecule apart, and are negative where they lie lower. A reaction's top is its highest saddle, or what stands in for one, and its products may lie higher still. Its barrier is that top above the whole molecule's bound state, as it's given. No barrier was searched between that state and the gas or a path's start, so the desorption barrier is taken as the binding's size. A reaction's values are those of the site where its path was followed, and its product may lie lower at another. A table of the fastest reaction's rates takes each method's own fastest at each temperature. But on a layer each reaction's way in from the gas was followed too, and gives the top where it's the harder step. A layer's loss counts from the intact layer, with any co-reactant apart. It's that of one of the better-held molecules, so a weaker one may go sooner, and the last ones later. A method that has no value for it is given r²SCAN+rVV10's in the fates. Those and the uptakes are a freshly dosed layer's, before any co-reactant. A star marks what is bound to the surface, and ·H a molecule or ligand that has taken up a hydrogen.", "rates": {"about": "Rates are by transition-state theory, from each named method's energies on r²SCAN+rVV10's structures, with a value for each temperature. The spread is the range of the methods' logarithms. rev-vdW-DF2 and optB88-vdW are close kin, so their agreement shows little. Gases are ideal, with their translation, rigid rotation, symmetry number and spin. Calculated vibrations are r²SCAN+rVV10's harmonic ones, of the whole molecule and of the surface's light atoms that it engages. A small imaginary one counts as real, and any under 50 cm⁻¹ is raised to that. Estimated vibrations come from a rule of ours, which turns a gas's rigid motions into soft vibrations and is fitted to calculated ones, so their prefactors are only typical ones. On 919 calculated states, most of them outside that fit, it misses the free energy's thermal part by 12% on average (about 13-fold in a rate at 280 °C), and by far more with bulky ligands, so it's shifted to match a like calculated state where there is one. For a bulky precursor that is bonded or reacting on an insulator's layer, that shift instead comes from fits of ours to how tightly its structure is held, made on about 4,000 calculated states. With each face left out in turn, they miss those states' thermal part by 5% on average (about threefold in a rate at 250 °C). They're less sure in the most crowded states, and at a top that is no saddle. On a conductor's layer the same fits are used, and are less sure, since they were made on insulators. They're corrected there by half of their mean miss on the clean face, for that precursor or else for others. Every site is taken to cover 0.2 nm², to match the calculated one, to ignore its neighbours and to trap each molecule that strikes it while it's empty. Desorption follows from that by detailed balance. “At once” marks a constant over kT/h, about 10¹³ s⁻¹, where this theory fails and no spread is given. A reaction's rate is how fast an unreacted site is converted for good, if that were its only reaction. A product can fall back until its by-product leaves, or until a further step uses it up, which is assumed to take a second. Only the time that a site spends unreacted is counted, so a rate can exceed that step's. A layer's group that leaves as a molecule counts as lost only once it's in the gas. An H atom that splits off an arriving molecule on a metal is assumed not to return. The rate includes the wait for a molecule, so it can't exceed the collisions, and methods that all reach that limit may still differ on the barrier. Tunnelling, other conformers and a weakly bound molecule's free gliding are left out, so the spread isn't the whole error. These are single steps on an ideal face, and not rates of growth.", "celsius": [150, 250, 350], "pressures_Pa": {"precursor": 10, "inhibitor": 100, "co-reactant": 100}}, "surfaces": {"W(110)": {"is": "bare W(110)", "work_function_eV": {"r²SCAN+rVV10": 4.99}}, "crystalline HfO₂": {"is": "hydroxylated monoclinic HfO₂(-111), with 2.3 terminal OH and 2.3 bridging OH per nm²", "note": "A terminal OH can lean over to bridge two Hf at almost no change of energy, so an adsorbate can move it. On the like face of ZrO₂ every OH is bridging.", "slab's_band_edges_from_the_vacuum_eV": {"r²SCAN+rVV10": {"highest_filled": -7.01, "lowest_empty": -2.15}, "HSE06-D3(BJ)": {"highest_filled": -7.74, "lowest_empty": -1.76}}}}, "precursor_on_the_clean_surfaces": {"W(110)": {"cell": "1.13 nm², 64 atoms before the gas, 3×3 k-points and 510 eV", "whole_molecule": {"held_by": "3 bonds between its Hf and the face's W and 3 bonds between its N and the face's W", "shortest_distances_Å": {"its Hf to the face's W": 2.97, "its N to the face's W": 2.3}, "its_most_stretched_bond": "Hf–N, by 7%", "bader_charge_of_the_bound_molecule_e": -0.37, "binding_energy_eV": {"r²SCAN+rVV10": -4.02, "rev-vdW-DF2": -3.41}, "vibrations": "calculated", "desorption": {"log10_prefactor_per_second_at_250_C": 23.8, "log10_rate_constant_per_second": {"r²SCAN+rVV10": [-23.7, -14.6, -8.5], "rev-vdW-DF2": [-16.6, -8.8, -3.6], "optB88-vdW": [-15.9, -3.2]}}}, "fastest_reaction_by_r²SCAN+rVV10_at_250_C": {"equation": "Hf(NMe₂)₄ → C₈H₂₃HfN₄* + H*, by C–H scission", "sort": "scission of one of its C–H bonds", "lengths_at_its_top_Å": {"C–H, parting": 1.48}, "bader_charge_of_the_gas's_atoms_at_its_end_e": -1.24, "vibrations": "calculated", "log10_prefactor_per_second_at_250_C": 13.2}, "other_reactions": [{"equation": "Hf(NMe₂)₄ → Hf(NMe₂)₃* + NMe₂*", "doubts": ["Some of these results are doubtful; see the notes after them."], "notes_on_the_results": {"doubts": ["At 250 °C its product mostly falls back.", "One of its bonds parts where no saddle was located, so its saddle is that of another stage."]}}]}, "crystalline HfO₂": {"cell": "1.31 nm², 126 atoms before the gas, 1×1 k-points and 540 eV", "whole_molecule": {"held_by": "2 bonds between its Hf and the face's O, 2 bonds between its N and the face's Hf and 1 hydrogen bond between its N and the face's H", "shortest_distances_Å": {"its Hf to the face's O": 2.14, "its N to the face's Hf": 2.35, "its N to the face's H": 1.75}, "its_most_stretched_bond": "Hf–N, by 15%", "bader_charge_of_the_bound_molecule_e": 0.11, "binding_energy_eV": {"r²SCAN+rVV10": -3.12, "rev-vdW-DF2": -2.41, "optB88-vdW": -2.79, "HSE06-D3(BJ)": -3.15, "ωB97M-V": -3.34, "spread": "0.93 eV (30%)"}, "vibrations": "calculated", "desorption": {"log10_prefactor_per_second_at_250_C": 25.3, "log10_rate_constant_per_second": {"r²SCAN+rVV10": [-9.8, -3.1, 1.5], "rev-vdW-DF2": [-1.2, 3.9, 7.3], "optB88-vdW": [-5.8, 0.2, 4.2], "HSE06-D3(BJ)": [-10.2, -3.4, 1.2], "ωB97M-V": [-12.4, -5.2, -0.3], "spread": [11.2, 9.1, 7.6]}}}, "fastest_reaction_by_r²SCAN+rVV10_at_250_C": {"equation": "O–H* + Hf(NMe₂)₄ → O–Hf(NMe₂)₃* + HNMe₂", "sort": "exchange of its NMe₂ with the face's O–H", "lengths_at_its_top_Å": {"O–H, parting": 1.17, "H–N, forming": 1.37, "Hf–O, forming": 2.15}, "reaction_energy_with_the_by_product_in_the_gas_eV": {"r²SCAN+rVV10": -2.72, "rev-vdW-DF2": -2.19, "optB88-vdW": -2.45, "HSE06-D3(BJ)": -2.83}, "the_same_with_the_product_settled_to_a_lower_form_which_the_rates_do_not_use_eV": {"r²SCAN+rVV10": -3.52, "rev-vdW-DF2": -2.95, "optB88-vdW": -3.2, "HSE06-D3(BJ)": -3.66, "ωB97M-V": -3.7, "spread": "0.75 eV (21%)"}, "vibrations": "calculated", "log10_prefactor_per_second_at_250_C": 12.7}, "other_reactions": [{"equation": "Hf(NMe₂)₄ → Hf(NMe₂)₃* + NMe₂*, with further changes of bonds", "doubts": ["Some of these results are doubtful; see the notes after them."], "r²SCAN+rVV10": {"reaction_energy_eV": -4.46}, "notes_on_the_results": {"doubts": ["Bonds other than its own changed too, and the energies include that.", "Its reaction energy is that of a lower form of the product, to which no way was calculated."]}}, {"equation": "Hf(NMe₂)₄ → HfC₆H₁₈N₃* + C₂H₆N(H)*, with what it took from the face in brackets", "doubts": ["Its top is the highest structure on the lowest way through all that DFT's search calculated, and may be no true saddle.", "Some of these results are doubtful; see the notes after them."], "r²SCAN+rVV10": {"reaction_energy_eV": -4.97}, "notes_on_the_results": {"doubts": ["Its reaction energy is that of a lower form of the product, to which no way was calculated."]}}]}}, "inhibitor_on_the_clean_surfaces": {"W(110)": {"cell": "1.13 nm², 64 atoms before the gas, 3×3 k-points and 510 eV", "whole_molecule": {"held_by": "1 bond between its N and the face's W", "shortest_distances_Å": {"its N to the face's W": 2.41}, "its_most_stretched_bond": "Si–N, by 6%", "bader_charge_of_the_bound_molecule_e": -0.08, "binding_energy_eV": {"r²SCAN+rVV10": -1.38, "rev-vdW-DF2": -1.11, "optB88-vdW": -1.14, "spread": "0.27 eV (20%)"}, "vibrations": "calculated", "desorption": {"log10_prefactor_per_second_at_250_C": 19.1, "log10_rate_constant_per_second": {"r²SCAN+rVV10": [3.1, 6.2], "rev-vdW-DF2": [6.4, 8.8, 10.5], "optB88-vdW": [6.1, 8.6, 10.2]}}}, "fastest_reaction_by_r²SCAN+rVV10_at_250_C": {"equation": "SiMe₃(NMe₂) → C₅H₁₄NSi* + H*, by C–H scission", "doubts": ["Some of these results are doubtful; see the notes after them."], "sort": "scission of one of its C–H bonds", "lengths_at_its_top_Å": {"C–H, parting": 1.39}, "bader_charge_of_the_gas's_atoms_at_its_end_e": -1.13, "vibrations": "calculated", "log10_prefactor_per_second_at_250_C": 12.1, "notes_on_the_results": {"doubts": ["Its reaction energy is that of a lower form of the product, to which no way was calculated."]}}, "other_reactions": [{"equation": "SiMe₃(NMe₂) → SiMe₃* + NMe₂*", "doubts": ["Some of these results are doubtful; see the notes after them."], "notes_on_the_results": {"doubts": ["No path was found.", "On its path the molecule comes near its periodic image, so the values include that contact."]}}]}, "crystalline HfO₂": {"cell": "1.31 nm², 126 atoms before the gas, 1×1 k-points and 540 eV", "whole_molecule": {"held_by": "1 bond between its N and the face's Hf", "shortest_distances_Å": {"its N to the face's Hf": 2.52}, "its_most_stretched_bond": "Si–N, by 6%", "bader_charge_of_the_bound_molecule_e": 0.07, "binding_energy_eV": {"r²SCAN+rVV10": -1.25, "rev-vdW-DF2": -0.98, "optB88-vdW": -1.22, "HSE06-D3(BJ)": -1.32, "ωB97M-V": -1.33, "spread": "0.35 eV (28%)"}, "vibrations": "calculated", "desorption": {"log10_prefactor_per_second_at_250_C": 19.9, "log10_rate_constant_per_second": {"r²SCAN+rVV10": [6.7, 9.2, 10.9], "rev-vdW-DF2": [9.9, 11.8, 13.1], "optB88-vdW": [7.1, 9.6, 11.2], "HSE06-D3(BJ)": [5.8, 8.5, 10.3], "ωB97M-V": [5.7, 8.5, 10.3], "spread": [4.2, 3.3, 2.8]}}}, "fastest_reaction_by_r²SCAN+rVV10_at_250_C": {"equation": "O–H* + SiMe₃(NMe₂) → O–SiMe₃* + HNMe₂", "sort": "exchange of its NMe₂ with the face's O–H", "lengths_at_its_top_Å": {"O–H, parting": 2.32, "H–N, forming": 1.02, "Si–O, forming": 1.76}, "reaction_energy_with_the_by_product_in_the_gas_eV": {"r²SCAN+rVV10": -1.08, "rev-vdW-DF2": -0.94, "optB88-vdW": -1.09, "HSE06-D3(BJ)": -1.24, "ωB97M-V": -1.12, "spread": "0.30 eV (28%)"}, "desorption_barrier_of_the_by_product_eV": {"r²SCAN+rVV10": 0.8, "rev-vdW-DF2": 0.57, "optB88-vdW": 0.72, "ωB97M-V": 0.89}, "vibrations": "calculated", "log10_prefactor_per_second_at_250_C": 12.7}, "other_reactions": [{"equation": "SiMe₃(NMe₂) → SiMe₃* + NMe₂*, with further changes of bonds", "r²SCAN+rVV10": {"reaction_energy_eV": -2.6}, "notes_on_the_results": {"doubts": ["Bonds other than its own changed too, and the energies include that.", "A path with a saddle 0.20 eV lower was passed over, for its poorer product or its other stages."]}}]}}, "inhibitor_layers": {"W(110)": {"form": "a layer of SiC₅H₁₄N from SiMe₃(NMe₂), held by C–W and N–W bonds (SiMe₃(NMe₂) → SiC₅H₁₄N* + ½ H₂)", "molecules_in_the_cell": 3, "molecules_per_nm2": 2.0, "height_Å": 5.4, "bonds_to_the_face": {"Si–W": {"for_each_molecule": 0.3, "mean_Å": 3.18}, "C–W": {"for_each_molecule": 2.3, "mean_Å": 2.36}, "N–W": {"for_each_molecule": 1.0, "mean_Å": 2.4}}, "share_of_the_face_hidden_from_above": 0.84, "widest_opening_from_above_Å": 1.4, "widest_opening_with_one_missing_Å": 7.0, "energy_of_adding_the_first_eV": {"r²SCAN+rVV10": -1.63, "rev-vdW-DF2": -1.39, "optB88-vdW": -1.34, "spread": "0.29 eV (18%)"}, "loss_by_heat": {"equation": "C₅H₁₄NSi* → CH₂* + C₄H₁₂NSi*", "doubts": ["Only the scission of one of each molecule's Si–C bonds was searched. Its other bonds may part far sooner.", "Some of these results are doubtful; see the notes after them."], "vibrations": "calculated and estimated", "log10_rate_of_crossing_its_top_per_molecule_per_second": {"r²SCAN+rVV10": [10.7, 11.0, 11.3], "rev-vdW-DF2": [10.5, 10.9, 11.1], "optB88-vdW": [9.7, 10.2, 10.6], "spread": [1.0, 0.8, 0.7]}, "notes_on_the_results": {"doubts": ["By r²SCAN+rVV10 at 250 °C its product mostly falls back, so its rate of crossing is an upper limit on its decomposing by this path.", "In C₅H₁₄NSi* → CH₂* + C₄H₁₂NSi* nothing was followed to the gas. Its products lie where the path ended, which may be far above their lowest places. So the molecule may decompose nearly as fast as it crosses that top."]}}, "loss_by_H₂O": {"equation": "C₅H₁₄NSi* + H₂O → SiMe₃(NMe₂) + OH*", "doubts": ["Some of these results are doubtful; see the notes after them."], "reaction_energy_with_the_by_product_in_the_gas_eV": {"r²SCAN+rVV10": 0.43, "rev-vdW-DF2": 0.32, "optB88-vdW": 0.3, "spread": "0.13 eV (30%)"}, "the_same_with_the_product_settled_to_a_lower_form_which_the_rates_do_not_use_eV": {"r²SCAN+rVV10": 0.1, "rev-vdW-DF2": 0.02, "optB88-vdW": 0.02, "spread": "0.08 eV (80%)"}, "vibrations": "calculated", "log10_rate_per_molecule_per_second": {"r²SCAN+rVV10": [-1.4, -0.8, -0.4], "rev-vdW-DF2": [-1.6, -1.0, -0.5], "optB88-vdW": [-0.6, -0.1, 0.2], "spread": [1.0, 0.9, 0.7]}, "notes_on_the_results": {"doubts": ["The layer is crowded, in that its weakest molecule gains 0.3 eV less than a lone one in r²SCAN+rVV10. Any one molecule's loss can relieve that, so a fast loss may only thin the layer."]}}}, "crystalline HfO₂": {"form": "a layer of SiC₃H₉ from SiMe₃(NMe₂), held by Si–O bonds, in place of some of the face's H (SiMe₃(NMe₂) + H* → SiC₃H₉* + C₂H₇N)", "molecules_in_the_cell": 4, "molecules_per_nm2": 3.1, "height_Å": 3.8, "bonds_to_the_face": {"Si–O": {"for_each_molecule": 1.0, "mean_Å": 1.64}}, "share_of_the_face_hidden_from_above": 0.91, "widest_opening_from_above_Å": 1.7, "widest_opening_with_one_missing_Å": 3.2, "face's_protons_left_in_the_cell": {"O–H": 2}, "energy_of_adding_the_first_eV": {"r²SCAN+rVV10": -1.08, "rev-vdW-DF2": -0.91, "optB88-vdW": -1.05, "HSE06-D3(BJ)": -1.2, "ωB97M-V": -1.12, "spread": "0.29 eV (27%)"}, "loss_by_heat": {"equation": "C₃H₉OSi* + H* → C₃H₁₀OSi", "doubts": ["Some of these results are doubtful; see the notes after them."], "note": "In r²SCAN+rVV10 its top is crossed far faster than this, and the rate is set by the escape of what leaves.", "reaction_energy_with_the_by_product_adsorbed_eV": {"r²SCAN+rVV10": 0.65, "rev-vdW-DF2": 0.58, "optB88-vdW": 0.59, "HSE06-D3(BJ)": 0.71, "ωB97M-V": 0.69, "spread": "0.13 eV (20%)"}, "reaction_energy_with_the_by_product_in_the_gas_eV": {"r²SCAN+rVV10": 1.95, "rev-vdW-DF2": 1.66, "optB88-vdW": 1.95, "HSE06-D3(BJ)": 2.09, "ωB97M-V": 2.09, "spread": "0.43 eV (22%)"}, "vibrations": "calculated", "log10_rate_per_molecule_per_second": {"r²SCAN+rVV10": [-2.9, 1.3, 4.1], "rev-vdW-DF2": [0.5, 4.1, 6.4], "optB88-vdW": [-2.9, 1.3, 4.1], "HSE06-D3(BJ)": [-4.6, -0.1, 3.0], "ωB97M-V": [-4.6, -0.1, 3.0], "spread": [5.1, 4.2, 3.4]}, "notes_on_the_results": {"doubts": ["A path with a saddle 0.14 eV lower was passed over, for its poorer product or its other stages.", "The step C₃H₉OSi* + H* → C₃H₁₀OSi uses up a cell's 2 remaining acidic H, so by itself it can take at most 2 of its 4 molecules, and only thins the layer.", "The layer is crowded, in that its weakest molecule gains 0.4 eV less than a lone one in r²SCAN+rVV10. Any one molecule's loss can relieve that, so a fast loss may only thin the layer."]}}}}, "precursor_on_a_full_layer": {"crystalline HfO₂": {"note": "These take the layer as given, though r²SCAN+rVV10 doesn't show it to stay at 250 or 350 °C.", "cell": "1.31 nm², with 174 atoms in the slab and its layer, 1×1 k-points and a cutoff of 540 eV", "not_searched": ["The clean face's reaction Hf(NMe₂)₄ → HfC₆H₁₈N₃* + C₂H₆N(H)*, with what it took from the face in brackets wasn't searched here."], "whole_molecule": {"held_by": "no bond or hydrogen bond, going by distances", "shortest_distances_Å": {"its N to an inhibitor's H": 2.52}, "height_of_its_Hf_above_the_undisturbed_layer's_highest_heavy_atom_Å": 3.0, "bader_charge_of_the_bound_molecule_e": 0.02, "binding_energy_eV": {"r²SCAN+rVV10": -0.66, "rev-vdW-DF2": -0.58, "optB88-vdW": -0.9, "HSE06-D3(BJ)": -0.75, "ωB97M-V": -0.76, "spread": "0.32 eV (48%)"}, "vibrations": "estimated", "desorption": {"log10_rate_constant_per_second": {"r²SCAN+rVV10": [12.5, "at once", "at once"], "rev-vdW-DF2": ["at once", "at once", "at once"], "optB88-vdW": [9.7, 11.5, 12.7], "HSE06-D3(BJ)": [11.5, 13.0, "at once"], "ωB97M-V": [11.3, 12.8, "at once"]}}}}}, "precursor_on_a_layer_with_one_molecule_missing": {"W(110)": {"note": "These take the layer as given, though r²SCAN+rVV10 doesn't show it to stay at 150 or 250 or 350 °C.", "cell": "1.48 nm², with 126 atoms in the slab and its layer, 2×2 k-points and a cutoff of 510 eV", "not_searched": ["No further reaction was searched, since in the learned potential the precursor reacts freely with the face itself."], "whole_molecule": {"held_by": "bonding of its Hf to the face's W and bonding of its N to the face's W", "shortest_distances_Å": {"its Hf to the face's W": 2.97}, "height_of_its_Hf_above_the_undisturbed_layer's_highest_heavy_atom_Å": -2.2, "bader_charge_of_the_bound_molecule_e": -0.47, "binding_energy_eV": {"r²SCAN+rVV10": -2.35, "rev-vdW-DF2": -1.78, "optB88-vdW": -1.86, "spread": "0.57 eV (24%)"}, "vibrations": "estimated", "desorption": {"log10_prefactor_per_second_at_250_C": 25.2, "log10_rate_constant_per_second": {"r²SCAN+rVV10": [-2.1, 3.1, 6.6], "rev-vdW-DF2": [4.7, 8.7, 11.3], "optB88-vdW": [3.8, 7.9, 10.7], "spread": [6.8, 5.6, 4.7]}}}, "fastest_reaction_by_r²SCAN+rVV10_at_250_C": {"equation": "Hf(NMe₂)₄ → C₈H₂₃HfN₄* + H*, by C–H scission", "doubts": ["Some of these results are doubtful; see the notes after them."], "sort": "scission of one of its C–H bonds", "lengths_at_its_top_Å": {"C–H, parting": 1.37}, "vibrations": "estimated", "log10_prefactor_per_second_at_250_C": 13.7, "notes_on_the_results": {"doubts": ["Its saddle wasn't followed down to the reactants and the products."]}}}, "crystalline HfO₂": {"note": "These take the layer as given, though r²SCAN+rVV10 doesn't show it to stay at 250 or 350 °C.", "cell": "1.31 nm², with 162 atoms in the slab and its layer, 1×1 k-points and a cutoff of 540 eV", "not_searched": ["The clean face's reaction Hf(NMe₂)₄ → HfC₆H₁₈N₃* + C₂H₆N(H)*, with what it took from the face in brackets wasn't searched here."], "whole_molecule": {"held_by": "no bond or hydrogen bond, going by distances", "shortest_distances_Å": {"its H to the face's Hf": 3.01}, "height_of_its_Hf_above_the_undisturbed_layer's_highest_heavy_atom_Å": 1.9, "bader_charge_of_the_bound_molecule_e": 0.02, "binding_energy_eV": {"r²SCAN+rVV10": -0.73, "rev-vdW-DF2": -0.57, "optB88-vdW": -0.95, "HSE06-D3(BJ)": -0.84, "ωB97M-V": -0.83, "spread": "0.38 eV (52%)"}, "vibrations": "estimated", "desorption": {"log10_rate_constant_per_second": {"r²SCAN+rVV10": [11.7, "at once", "at once"], "rev-vdW-DF2": ["at once", "at once", "at once"], "optB88-vdW": [9.1, 11.0, 12.3], "HSE06-D3(BJ)": [10.4, 12.1, "at once"], "ωB97M-V": [10.6, 12.2, "at once"]}}}, "other_reactions": [{"doubts": ["Its top is a structure with a sum of its reacting bonds' lengths held where, in DFT's own scan along that, the force on its spring changed sign.", "Some of these results are doubtful; see the notes after them."], "notes_on_the_results": {"doubts": ["Its top is a constrained structure, and no saddle.", "The search met a form of the layer that lies 0.25 eV below the one that it was given, and its energies count from that.", "Other bonds changed too, or an inhibitor was pushed up, and the energies include that."]}}], "notes_on_the_results": {"doubts": ["The search met a form of the layer that lies 0.25 eV below the one that it was given, and its energies count from that."]}}}, "comparison": {"about": "These are calculated steps on ideal slabs, and no forecast of whether or where a film grows, even where the methods agree. A rule that we built on such steps called 22 of 50 published cases of selective deposition rightly (44%), where always saying “no selectivity” gets 25. What follows comes from the same states as the rates above. The precursor's uptake is how often an empty site gains it for at least a second. Where the bound molecule stays that long, every collision is assumed to count, less any that a calculated saddle before that state turns back. Otherwise it's the collisions times the chance of its likeliest reaction that leaves its central atom there. It has a range where a product can fall back or carry that atom off, or where the whole molecule, if it ignored its neighbours, would fill most sites but leaves within a second, as the further step that uses that state up takes a second or no time. Where r²SCAN+rVV10 has a by-product leave within that second, its calculated exit is the further step, and gives no range. By our own criterion the inhibitor stays where a lone molecule takes the layer's form within 100 s at 100 Pa, and then can't return to the gas within a second. A form that loses an H to a metal, or an acidic one to a bare metallic nitride's N or a metal's adsorbed O (whose hop to the metal is assumed), stays instead unless it's over 0.2 eV uphill in free energy, with that H adsorbed or gone as H₂ at 0.1 Pa, and always where we lack the H's energy. The layer is then taken to be complete, unless heat removes one of its molecules, or takes one over the top of a scission on a metal (other than a β hydrogen's), within a second, which may only thin it, and the precursor then has no rate. Nor has it where a form that wouldn't last crosses such a top, or loses one of two fragments other than H, sooner than it returns to the gas. Otherwise, where no form stays the surface is taken to be clean, though a few molecules may still break there, and where only another form does, whose layer wasn't calculated, the precursor has no rate. A layer is full by our own cut-off on what a further molecule gains, and a missing molecule's site is as it was before the inhibitor came. Further bonds, cross-links and reactions of a molecule's leftover ligands are left out, and only a few sorts of loss were searched. A form that has given off a by-product is assumed not to return, though on a hydroxylated oxide it might, by taking a neighbouring OH's proton.", "the_inhibitor's_fate": {"W(110)": {"note": "These leave out a possible way of decomposing, which wasn't searched.", "r²SCAN+rVV10": ["thins or decomposes", "thins or decomposes", "thins or decomposes"], "rev-vdW-DF2": ["thins or decomposes", "thins or decomposes", "thins or decomposes"], "optB88-vdW": ["thins or decomposes", "thins or decomposes", "thins or decomposes"]}, "crystalline HfO₂": {"r²SCAN+rVV10": ["stays", "is thinned by heat", "is thinned by heat"], "rev-vdW-DF2": ["is thinned by heat", "is thinned by heat", "is thinned by heat"], "optB88-vdW": ["stays", "is thinned by heat", "is thinned by heat"], "HSE06-D3(BJ)": ["stays", "stays", "is thinned by heat"], "ωB97M-V": ["stays", "stays", "is thinned by heat"]}}, "log10_of_the_precursor's_uptake_on_W(110)_over_that_on_crystalline HfO₂": {"without the inhibitor": {"r²SCAN+rVV10": [0.0, 0.0, 0.0], "rev-vdW-DF2": [0.0, 0.0, 0.0], "optB88-vdW": [0.0, 0.0, 0.0], "spread": [0.0, 0.0, 0.0]}}, "at_250_C": {"the inhibitor": "By r²SCAN+rVV10, on W(110) the inhibitor thins or decomposes, and on crystalline HfO₂ it is thinned by heat. On W(110) heat breaks up a better-held molecule of the layer in very roughly 10^-11 s (C₅H₁₄NSi* → CH₂* + C₄H₁₂NSi*, -0.3 eV), though its fragments may rejoin. What that leaves can differ from the calculated gap. On W(110) H₂O removes a better-held molecule of the layer in about 10^1 s (C₅H₁₄NSi* + H₂O → SiMe₃(NMe₂) + OH*, +0.4 eV), which may only thin it, as it's crowded. What that leaves can differ from the calculated gap. On crystalline HfO₂ heat removes a better-held molecule of the layer in very roughly 10^-1 s (C₃H₉OSi* + H* → C₃H₁₀OSi, +2.0 eV), but that uses up the acidic H, and so only thins it. What that leaves can differ from the calculated gap. By HSE06-D3(BJ) and ωB97M-V, on crystalline HfO₂ it stays.", "without the inhibitor": "By r²SCAN+rVV10, on W(110) the precursor binds by 4.0 eV and stays, and is assumed to be taken up at every collision, which is an upper limit, as any barrier on its way in is left out. On crystalline HfO₂ the precursor binds by 3.1 eV and stays, and is assumed to be taken up at every collision, which is an upper limit, as any barrier on its way in is left out. Its calculated uptake is within tenfold on the two by all 3 methods. It's over 1 s⁻¹ on both by all 3 methods."}}, "run_times": {"about": "Measured hours of all the calculations that this pair draws on, most of which other records share. A card is a GPU.", "programs": ["dft", "dft", "PET-MAD-S 1.6.0", "dft-python", "simple-dftd3 1.7"], "r²SCAN+rVV10": {"core_hours": 1967.43}, "rev-vdW-DF2": {"core_hours": 145.68}, "optB88-vdW": {"core_hours": 137.5}, "HSE06-D3(BJ)": {"core_hours": 375.29, "card_hours": 0.01}, "ωB97M-V": {"core_hours": 855.6, "card_hours": 0.03}, "searches, and other runs": {"core_hours": 697.92, "card_hours": 0.34}}}